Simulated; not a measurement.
{"material": "Cu(111) on CeO₂(111) (fluorite structure)", "family": "metal films on oxides and halides", "design": {"metal": "Cu(111)", "substrate": "CeO2(111)"}, "interface": "Cu(111) on CeO₂(111) (fluorite structure)", "metal_structure": "fcc", "model": "A clean film on a clean face, at 0 K. It is strained to a common cell with at least six of its atoms to a layer, and never to a smaller one or a multiple of that, even where the two lattices match, so it usually meets the face at many different sites. The work of adhesion is the work to part them, or twice the metal's surface energy if that is less. The contact angle follows from it by the Young–Dupré equation.", "method": "r²SCAN+rVV10 with PAW at 450 eV, in the DFT code. The learned potential PET-MAD searched for the face's reconstruction and the film's placing, and DFT relaxed the lowest that it found, with the ceramic's lower half held and the film's outer layers rigid. There is no dipole correction. Each material's crystal and surface energy, and an insulator's band edges, were calculated once beforehand, and aren't among this design's timed runs.", "check_against_measurements": {"summary": "The work of adhesion was compared with published wetting, mostly read at second hand (Harding 1970, Ogino 1973, Li 1992, Gladkikh 2015, and others). Nearly all is of liquid drops, whose works were divided by 0.78, the median ratio of the liquids' measured tensions to the calculated surface energies. On 46 pairs, changes were 0.73 J/m² off, against 0.84 for predicting none, but changes of substrate alone were no better than predicting none, and Fe, Co and Ni on silica came out about 1 J/m² too low. So the least change is supported only for a change of metal. A single contact angle, fitted to all pairs, does better, at 0.60. Pairs that reacted in the laboratory were left out, though some are allowed here, such as Ti on MgO. The angle was not scored, and the height and the barrier are unchecked. Three pairs that were found later, on Y₂O₃ and BaTiO₃, were missed by 0.4 to 0.6 J/m², and leave those figures nearly as they are. Only 16 of the listed crystals were compared, so the rest are unchecked, as are films of Sb, Bi and compounds.", "properties": {"work of adhesion": {"bar": "missed, with an error in a change of 0.73 J/m² where at most 0.45 was allowed, and 73% of signs right where 80% were needed", "least_change_taken_as_resolved": "0.8 J/m²"}}, "failed": {"a work of adhesion's change between two substrates": "an error in a change of 0.68 J/m², against a bar of 0.45 and 0.60 for predicting no change"}}, "warnings": ["A barrier below about 1 eV may be no barrier at all, since r²SCAN's Fermi level stops near its own conduction edge, which lies up to 0.8 eV below HSE06's.", "There is no Hubbard U, and no spin unless the metal is a magnet, so electrons that pass to the oxide's cations are poorly described."], "work_of_adhesion_J_per_m2": 1.21, "work_to_part_J_per_m2": 1.21, "work_to_part_before_sides_relax_J_per_m2": 1.61, "work_to_part_by_PET_MAD_J_per_m2": 1.14, "given_back_as_sides_relax_J_per_m2": {"film": 0.1, "ceramic": 0.3}, "contact_angle_degrees": 110, "metal_surface_energy_J_per_m2": 1.85, "ceramic_surface_energy_mean_of_both_faces_J_per_m2": 1.06, "first_layer_above_highest_ceramic_atom_angstrom": 1.82, "first_layer_to_nearest_ceramic_atom": {"Cu–O": {"least_angstrom": 1.98, "mean_angstrom": 2.41, "film_atoms": 7, "film_atoms_near_the_least": 4, "near_means_within_angstrom": 0.35}, "Cu–Ce": {"least_angstrom": 3.09, "mean_angstrom": 3.25, "film_atoms": 7, "film_atoms_near_the_least": 6, "near_means_within_angstrom": 0.35}}, "in_the_top_angstrom_of_a_cell_of_the_bare_face": "1 O and 1 Ce", "area_angstrom2": 38.2, "film_principal_strains": [-0.0034, -0.0034], "angle_as_laid_between_film_shortest_in_plane_bond_and_face_shortest_repeat_degrees": 10.9, "k_mesh": [5, 5, 1], "electron_barrier_with_HSE06_edges_eV": 0.82, "ceramic_HSE06_gap_on_its_mesh_eV": 3.7, "barrier_range_over_the_middle_atoms_eV": 0.34, "barrier_definition": "The bulk's HSE06 conduction edge, lined up on the electrostatic potential at the slab's middle atoms, less the slab's r²SCAN+rVV10 Fermi level. The range is the span of those atoms' line-ups. That span is between single sites of a thin, relaxed slab, and isn't the mean's error. In 173 test designs the innermost atoms alone moved the mean by at most about 0.25 eV.", "bulk_HSE06_and_r2SCAN_edges_seconds_on_16_CPUs": 5, "structure_relaxed_by_PET_MAD": {"cell_angstrom": [[0.0, 6.639, 0.0], [-5.75, -3.32, 0.0], [0.0, 0.0, 27.09]], "elements": ["O", "O", "O", "Ce", "Ce", "Ce", "O", "O", "O", "O", "O", "O", "Ce", "Ce", "Ce", "O", "O", "O", "O", "O", "O", "Ce", "Ce", "Ce", "O", "O", "O", "Cu", "Cu", "Cu", "Cu", "Cu", "Cu", "Cu", "Cu", "Cu", "Cu", "Cu", "Cu", "Cu", "Cu", "Cu", "Cu", "Cu", "Cu", "Cu", "Cu", "Cu", "Cu", "Cu", "Cu", "Cu", "Cu", "Cu", "Cu"], "positions_angstrom": [[-0.001, 2.213, 5.5], [-3.835, 2.213, 5.5], [-1.918, -1.107, 5.5], [-1.918, 1.107, 6.263], [-0.002, 4.426, 6.263], [-3.835, -2.213, 6.263], [-3.834, -0.0, 7.05], [-1.918, 3.319, 7.05], [-0.001, -0.0, 7.05], [-1.918, 1.106, 8.576], [-0.001, 4.426, 8.576], [-3.834, -2.214, 8.576], [-3.833, 0.0, 9.373], [-1.917, 3.32, 9.373], [0.0, 0.0, 9.373], [0.02, 2.22, 10.212], [-3.851, 2.222, 10.208], [-1.91, 5.517, 10.21], [-3.803, 0.028, 11.796], [-1.919, 3.274, 11.785], [-0.016, 0.019, 11.814], [0.015, 2.219, 12.532], [-3.841, 2.218, 12.518], [-1.913, -1.126, 12.5], [-1.926, 1.132, 13.629], [-0.032, 4.406, 13.409], [-3.778, -2.193, 13.414], [-3.209, 4.73, 15.29], [-3.979, 7.118, 15.52], [-5.612, 5.246, 15.594], [-1.526, 6.715, 15.34], [-4.826, 9.506, 15.529], [-0.65, 10.942, 15.28], [-2.322, 9.021, 15.38], [-1.779, 5.245, 17.318], [-2.59, 7.624, 17.493], [-4.207, 5.701, 17.514], [-5.91, 3.803, 17.521], [-3.4, 9.987, 17.453], [-5.073, 8.076, 17.503], [-0.973, 9.549, 17.478], [-0.401, 5.718, 19.534], [-1.223, 8.09, 19.534], [-2.866, 6.193, 19.534], [-4.508, 4.296, 19.534], [-2.044, 10.461, 19.534], [-3.687, 8.564, 19.534], [-5.33, 6.667, 19.534], [-3.139, 4.77, 21.59], [-3.961, 7.141, 21.59], [-5.604, 5.244, 21.59], [-1.497, 6.667, 21.59], [-4.782, 9.512, 21.59], [-0.675, 10.935, 21.59], [-2.318, 9.038, 21.59]]}, "structure_relaxed_by_DFT": {"cell_angstrom": [[0.0, 6.639, 0.0], [-5.75, -3.32, 0.0], [0.0, 0.0, 27.09]], "elements": ["O", "O", "O", "Ce", "Ce", "Ce", "O", "O", "O", "O", "O", "O", "Ce", "Ce", "Ce", "O", "O", "O", "O", "O", "O", "Ce", "Ce", "Ce", "O", "O", "O", "Cu", "Cu", "Cu", "Cu", "Cu", "Cu", "Cu", "Cu", "Cu", "Cu", "Cu", "Cu", "Cu", "Cu", "Cu", "Cu", "Cu", "Cu", "Cu", "Cu", "Cu", "Cu", "Cu", "Cu", "Cu", "Cu", "Cu", "Cu"], "positions_angstrom": [[-0.001, 2.213, 5.5], [-3.835, 2.213, 5.5], [-1.918, -1.107, 5.5], [-1.918, 1.107, 6.263], [-0.002, 4.426, 6.263], [-3.835, -2.213, 6.263], [-3.834, -0.0, 7.05], [-1.918, 3.319, 7.05], [-0.001, -0.0, 7.05], [-1.918, 1.106, 8.576], [-0.001, 4.426, 8.576], [-3.834, -2.214, 8.576], [-3.833, 0.0, 9.373], [-1.917, 3.32, 9.373], [0.0, 0.0, 9.373], [0.012, 2.217, 10.216], [-3.849, 2.22, 10.213], [-1.916, 5.524, 10.203], [-3.815, 0.019, 11.783], [-1.919, 3.283, 11.772], [-0.022, 0.024, 11.798], [0.007, 2.223, 12.509], [-3.844, 2.221, 12.492], [-1.92, -1.12, 12.467], [-1.944, 1.129, 13.592], [-0.028, 4.42, 13.386], [-3.786, -2.201, 13.4], [-3.198, 4.731, 15.278], [-3.97, 7.123, 15.513], [-5.596, 5.241, 15.585], [-1.504, 6.708, 15.333], [-4.805, 9.5, 15.523], [-0.64, 10.934, 15.266], [-2.309, 9.013, 15.367], [-1.779, 5.245, 17.323], [-2.588, 7.623, 17.479], [-4.206, 5.698, 17.499], [-5.907, 3.803, 17.502], [-3.4, 9.981, 17.444], [-5.073, 8.073, 17.494], [-0.969, 9.544, 17.456], [-0.406, 5.717, 19.515], [-1.227, 8.088, 19.515], [-2.87, 6.191, 19.515], [-4.513, 4.294, 19.515], [-2.049, 10.459, 19.515], [-3.692, 8.562, 19.515], [-5.334, 6.665, 19.515], [-3.144, 4.768, 21.571], [-3.965, 7.14, 21.571], [-5.608, 5.243, 21.571], [-1.501, 6.665, 21.571], [-4.787, 9.511, 21.571], [-0.68, 10.934, 21.571], [-2.323, 9.037, 21.571]]}, "notes_on_the_results": {"warnings": ["The ceramic's top, from which the height is taken, is at its highest O, and 0.35 Å above the bare face's. Of the atoms in its outer 1 Å, 3 of 3 O have risen by 0.14 to 0.35 Å. The rest have kept their heights within 0.1 Å."]}, "run_times": ["search of a film's placings with PET-MAD (55 atoms): 66 s on 16 vCPUs (AMD EPYC).", "r²SCAN+rVV10 relaxation of a slab, 3 runs (27 to 55 atoms): 64 to 823 s each on 16 vCPUs (AMD EPYC, Intel Xeon).", "r²SCAN+rVV10 relaxation of a slab, 2 runs (28 atoms): 72 to 138 s each on 16 vCPUs (Intel Xeon).", "r²SCAN+rVV10 levels of a slab (55 atoms): 346 s on 16 vCPUs (Intel Xeon)."]}